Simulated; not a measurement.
{"formula": "Rb4Ge(P2Se6)2", "space_group": "Pca2_1", "property": "relaxed structure and ground state", "method": {"name": "PBEsol", "program": "dft", "in_general": "The crystal is relaxed with density functional theory in a plane-wave PAW code, using PBEsol, a GGA functional, with spin. DFT starts from a learned potential's guess (PET-MAD or PET-OMat) where that lies near the starting structure, and from the starting structure too where the guess goes far. A few collinear magnetic orders are tried wherever a moment survives, and the relaxation keeps the starting symmetry unless such an order lowers it. All this is at 0 K, for perfectly ordered crystals, without zero-point energy, spin–orbit coupling, a Hubbard U or long-range dispersion forces."}, "values": {"volume_Å3_per_atom": 29.7, "density_g_per_cm3": 3.96, "formation_energy_eV_per_atom": -0.535, "band_gap_eV": 1.36, "least_direct_gap_eV": 1.39, "magnetic_order": "none"}, "structure": {"cell": {"a": 14.407, "b": 7.173, "c": 24.145}, "sites": [["Rb", "4a", 0.032, 0.2095, 0], ["Rb", "4a", 0.1207, 0.3156, 0.4005], ["Rb", "4a", 0.1591, 0.713, 0.1256], ["Rb", "4a", 0.187, 0.6778, 0.7758], ["Ge", "4a", 0.0833, 0.1451, 0.6937], ["P", "4a", 0.041, 0.7586, 0.3077], ["P", "4a", 0.1029, 0.1835, 0.8432], ["P", "4a", 0.1064, 0.3663, 0.5639], ["P", "4a", 0.2095, 0.1313, 0.5776], ["Se", "4a", 0.0118, 0.7307, 0.0174], ["Se", "4a", 0.0505, 0.9795, 0.2388], ["Se", "4a", 0.047, 0.4859, 0.2698], ["Se", "4a", 0.0623, 0.4475, 0.6529], ["Se", "4a", 0.1002, 0.9193, 0.8843], ["Se", "4a", 0.1153, 0.917, 0.6242], ["Se", "4a", 0.1411, 0.4251, 0.8906], ["Se", "4a", 0.1413, 0.8203, 0.3704], ["Se", "4a", 0.1843, 0.2211, 0.1347], ["Se", "4a", 0.181, 0.6013, 0.5292], ["Se", "4a", 0.198, 0.1814, 0.7645], ["Se", "4a", 0.2493, 0.0191, 0.499]], "relaxed_in": "PBEsol", "starting_structure": "a measured one from the Crystallography Open Database", "before_relaxation": {"space_group": "Pca2_1", "cell": {"a": 14.188, "b": 7.357, "c": 24.291}, "sites": [["Rb", "4a", 0.0294, 0.2111, 0], ["Rb", "4a", 0.1237, 0.3074, 0.3995], ["Rb", "4a", 0.1662, 0.6952, 0.1264], ["Rb", "4a", 0.1766, 0.6883, 0.7736], ["Ge", "4a", 0.08, 0.1574, 0.6939], ["P", "4a", 0.0488, 0.7488, 0.3057], ["P", "4a", 0.096, 0.1982, 0.841], ["P", "4a", 0.108, 0.3542, 0.5614], ["P", "4a", 0.2109, 0.1284, 0.5774], ["Se", "4a", 0.0144, 0.7388, 0.0187], ["Se", "4a", 0.0558, 0.9624, 0.2372], ["Se", "4a", 0.0603, 0.4869, 0.2678], ["Se", "4a", 0.0669, 0.4436, 0.649], ["Se", "4a", 0.0948, 0.941, 0.881], ["Se", "4a", 0.1139, 0.9334, 0.6271], ["Se", "4a", 0.1322, 0.4314, 0.8887], ["Se", "4a", 0.1488, 0.8162, 0.3677], ["Se", "4a", 0.1784, 0.2152, 0.1311], ["Se", "4a", 0.1843, 0.5721, 0.5247], ["Se", "4a", 0.1934, 0.1947, 0.7644], ["Se", "4a", 0.2451, 0.0124, 0.5003]]}}, "measured": ["The calculation began from the structure of COD 4119042 (Morris et al., Journal of the American Chemical Society, 2012, doi:10.1021/ja309386e)."], "notes_on_the_results": {"notes": ["Relaxed Rb₄Ge(P₂Se₆)₂: space group Pca2_1, 84 atoms in the primitive cell, 29.70 Å³ per atom, 3.96 g/cm³", "Neighbours: Rb1 has 9 Se at 3.43 to 4.01 Å [1 more Se at 4.37 Å]. Rb2 has 10 Se at 3.42 to 4.31 Å [1 more Se at 4.70 Å]. Rb3 has 9 Se at 3.37 to 4.17 Å and 1 Ge at 3.99 Å [1 more Se at 4.49 Å]. Rb4 has 9 Se at 3.38 to 4.17 Å and 1 Ge at 4.17 Å [1 more Se at 4.31 Å]. Ge has 4 Se (3 at 2.39 and 1 at 2.40 Å) [GeSe₄ tetrahedron, angles 103 to 116°]. P1, P2, P3 and P4 have 3 Se at 2.14 to 2.34 Å and 1 P at 2.27 to 2.28 Å. Se1 and Se8 have 1 P at 2.14 to 2.16 Å and 4 Rb at 3.37 to 4.01 Å. Se2 has 1 P at 2.30 Å, 1 Ge at 2.39 Å (P–Se–Ge 91°) and 1 Rb at 3.69 Å. Se3 has 1 P at 2.16 Å and 4 Rb (2 at 3.55 to 3.57 and 2 at 4.07 to 4.17 Å). Se4 and Se11 have 1 P at 2.31 to 2.34 Å, 1 Ge at 2.39 to 2.40 Å (P–Se–Ge 97 to 100°) and 2 Rb at 3.45 to 3.84 Å. Se5, Se9 and Se10 have 1 P at 2.14 to 2.17 Å and 3 Rb at 3.37 to 3.92 Å. Se6 has 1 P at 2.34 Å, 1 Ge at 2.39 Å (P–Se–Ge 90°) and 3 Rb (1 at 3.56, 1 at 3.78 and 1 at 4.17 Å). Se7 has 1 P at 2.15 Å and 4 Rb (3 at 3.38 to 3.53 and 1 at 4.21 Å). Se12 has 1 P at 2.14 Å and 2 Rb at 3.43 and 3.69 Å. The shortest Rb–P distance is 3.73 Å.", "DFT ends in this structure both from the starting structure and from a learned potential's guess.", "Formation energy: −0.535 eV per atom, from bcc Rb (space group Im-3m), Ge (space group Fd-3m), black P (space group Cmce; measured enthalpies usually start from red P or else from white P, which lies higher) and trigonal Se (space group P3_121).", "Magnetism: no moments survive from a start with parallel spins.", "Band gap (PBEsol): 1.36 eV, indirect, from Γ to a point near k = (0, 0.2, 0). At their nearest, the two edges' k-points lie 0.18 Å⁻¹ apart. The least direct gap is 1.39 eV, at a point near k = (0, 0.2, 0). Here k is in the reciprocal axes of the conventional cell."]}, "run_times": {"this_calculation": ["The learned potential PET-MAD, first guess at the structure, which DFT may not use (84 atoms): 20 s on 4 vCPUs (AMD EPYC).", "PBEsol single point, 3 runs (84 atoms): from 65 s (16 k-points) to 75 s (6 k-points, spin-polarised) on 16 vCPUs (AMD EPYC), summing to 3.5 min.", "PBEsol relaxation, 2 runs (84 atoms): 2.2 min (6 k-points, 9 steps) and 3.0 min (4 k-points, 8 steps) on 16 vCPUs (AMD EPYC).", "PBEsol single point with band energies, 2 runs (84 atoms, 6 k-points): 3.1 min (bands at 25 k-points) and 23 min (bands at 49 k-points) on 16 vCPUs.", "Together these used 9.3 vCPU-hours."]}}